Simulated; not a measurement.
{"formula": "Sc4PdGa3", "space_group": "P4/mmm", "property": "electric field gradients and quadrupole couplings", "method": {"name": "r²SCAN", "program": "our DFT code", "known_error": "In our tests on 74 crystals, 83 quadrupole couplings of various elements lay typically 10% from the measured ones, and within 25% four times in five, though small ones can be far off."}, "notes": ["The gradients are for atoms at rest. Vzz is the tensor's principal value of largest size. A coupling is the size of eQVzz/h, for the isotope's tabulated quadrupole moment Q (Stone, IAEA, INDC(NDS)-0833, 2021). A site's number counts its element's sites in the structure's order.", "The gradient at Pd is what is left of large parts that cancel. In our repeats of gradients over 0.3 × 10²¹ V/m² that passed our other checks, our DFT code's and VASP's sizes differed by over a quarter at 3 of 36 sites of Pd and 12 of 55 of Pt."], "caution": "Some of these results are doubtful; see the notes after them.", "values": {"sites": {"Sc1": {"Vzz_1e21_V_per_m2": 0.08, "asymmetry": 0.0, "isotope": "45Sc", "quadrupole_coupling_size_MHz": 0.446, "highest_NQR_line_MHz": 0.096}, "Sc2": {"Vzz_1e21_V_per_m2": -0.01}, "Pd": {"Vzz_1e21_V_per_m2": -2.02, "asymmetry": 0.0, "isotope": "105Pd", "quadrupole_coupling_size_MHz": 32.3, "highest_NQR_line_MHz": 9.68}, "Ga1": {"Vzz_1e21_V_per_m2": -0.34, "asymmetry": 0.0, "Vzz_axis": "along c", "isotope": "69Ga", "quadrupole_coupling_size_MHz": 1.4, "highest_NQR_line_MHz": 0.701}, "Ga2": {"Vzz_1e21_V_per_m2": -0.35, "asymmetry": 0.0, "Vzz_axis": "along c", "isotope": "69Ga", "quadrupole_coupling_size_MHz": 1.44, "highest_NQR_line_MHz": 0.722}}}, "structure": {"cell": {"a": 3.339, "c": 13.253}, "sites": [["Sc", "2g", 0, 0, 0.1211], ["Sc", "2g", 0, 0, 0.3734], ["Pd", "1c", 0.5, 0.5, 0], ["Ga", "1d", 0.5, 0.5, 0.5], ["Ga", "2h", 0.5, 0.5, 0.2467]], "relaxed_in": "r²SCAN", "starting_structure": "a calculated one from the Alexandria database"}, "ground_state": {"method": "r²SCAN", "program": "our DFT code", "energy_above_hull_meV_per_atom": 25, "magnetic_order": "none"}, "notes_on_the_results": {"notes": ["By Löwdin's projections, Ga1's p orbital along the axis of Vzz holds 0.84 electrons, and the two across it 0.83 each on average; Ga2's p orbital along the axis of Vzz holds 0.90 electrons, and the two across it 0.84 each on average. These counts move charge from anions to cations, so they compare only between sites with like neighbours, and to about 0.03 electron. In our tests an imbalance of under 0.2 electron followed the gradient poorly.", "At Sc1, Sc2 and Pd, a coarser mesh of k-points may change the gradient by up to a quarter, or by 0.04 × 10²¹ V/m² where it is small.", "At Sc2 the asymmetry comes out as 0.00, and 45Sc's coupling and highest NQR line as 0.052 and 0.011 MHz. Only Vzz is given as a value, and it shows only that the gradient is near zero, since in a metal so small a one may be mostly the k-mesh's noise."]}, "run_times": {"this_property": ["Our DFT code, r²SCAN single point with electric field gradients (8 atoms, 2,592 k-points): 14 s on 16 vCPUs (AMD EPYC).", "Our DFT code, r²SCAN single point with electric field gradients (8 atoms, 1,350 k-points): 35 s on 4 vCPUs (AMD EPYC).", "Our DFT code, r²SCAN single point (8 atoms, 576 k-points): 22 s on 4 vCPUs (AMD EPYC).", "Together these used 7.5 vCPU-minutes."]}}